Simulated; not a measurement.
{"formula": "YInO3", "space_group": "Pnma", "property": "a calculation that gave no result", "of": {"calculation": "band gap's change with temperature"}, "method": {"name": "the non-adiabatic theory of Allen, Heine and Cardona, with r²SCAN's electrons and harmonic phonons from displaced atoms in a supercell", "program": "VASP 6.6.1, and our DFT code for the ground state and the response to a field"}, "notes": ["The remaining notes are on the crystal's structure and ground state.", "The gap in r²SCAN is typically 20 to 30% too narrow, by our tests."], "caution": "The crystal's structure or ground state is in some doubt; see the notes after the results.", "structure": {"cell": {"a": 5.808, "b": 8.118, "c": 5.484}, "sites": [["Y", "4c", 0.0649, 0.25, 0.477], ["In", "4a", 0, 0, 0], ["O", "4c", 0.4309, 0.25, 0.6431], ["O", "8d", 0.1914, 0.5745, 0.6873]], "relaxed_in": "r²SCAN", "starting_structure": "a calculated one from the Materials Cloud three-dimensional crystals database, as copied in the data set Massive Atomic Diversity"}, "ground_state": {"method": "r²SCAN", "program": "our DFT code", "energy_above_hull_meV_per_atom": 44, "magnetic_order": "none"}, "notes_on_the_results": {"notes": ["In r²SCAN it has an imaginary phonon, of 3i meV, away from Γ, so there are no harmonic vibrations to average over. So soft a mode depends on the functional and the meshes, and needn't mean that the crystal distorts. That phonon's wave vector is (0.5, 0, 0.5), in the reciprocal axes of the cell that is given.", "The remaining notes are on the crystal's structure and ground state.", "Another structure of this formula, a measured one (COD 4031663) in space group P6_3cm, lies 40 meV per atom below the crystal."]}, "run_times": {"this_calculation": ["Our DFT code, r²SCAN single point, 5 runs (20 atoms): from 9 s (36 k-points) to 43 s (150 k-points) on 4 vCPUs (AMD EPYC), summing to 2.1 min.", "Our DFT code, r²SCAN DFPT permittivity and Born charges with their ground state (20 atoms, 36 k-points, further k-points of its own for the field's response): 11 s on 16 vCPUs (AMD EPYC).", "The learned potential PET-OMAD, relaxation, and quasi-harmonic phonons in supercells (20-atom unit cell): 3.5 min on 4 vCPUs (Intel Xeon).", "The learned potential PET-MAD, relaxation, and quasi-harmonic phonons in supercells (20-atom unit cell): 8.1 min on 4 vCPUs (AMD EPYC).", "Our DFT code, r²SCAN single point with band energies, 4 runs (20 atoms, 36 k-points, bands at 47 k-points): 8 to 13 s each on 16 vCPUs (AMD EPYC), summing to 42 s.", "The learned potential PET-OMat, relaxation, and quasi-harmonic phonons in supercells (20-atom unit cell): 3.8 min on 4 vCPUs (Intel Xeon)."]}}